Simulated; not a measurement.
{"formula": "Ca2LaAg2Al7", "space_group": "R-3m", "property": "optical response and colour of a metal", "method": {"name": "r²SCAN", "program": "dft", "known_error": "In our tests on 21 metals, its reflectance near 633 nm missed the measured one by 4 percentage points in the median, but by 19 to 28 in copper, TiN and AuAl₂, and in an earlier test by 38 in VN."}, "notes": ["The spectrum is that of independent particles, without local fields or spin–orbit coupling. The free electrons' damping isn't calculated, but taken as 0.1 eV. The transitions between bands are smeared by 0.1 eV, and their lifetimes, which would smooth peaks and dips, are left out.", "A reflectance is a flat surface's at normal incidence, and the colour is that of its mirror reflection in daylight. They and ε are means over polarisations. The film is free-standing and has that mean ε, and the sunlight is AM1.5G. The sphere is far smaller than the wavelength, and a value for a range is a mean over photon energy. The dip is the lowest clear local minimum from 390 to 750 nm, and its place is only rough.", "r²SCAN misplaces the f levels of La, so the transitions from or to them are unreliable.", "The lowest plasmon is taken as the first energy at which ε₁ rises through zero with an ε₂ under 2, or under 5 if that zero is sharp. The strongest peak of energy loss can lie far higher. Over 8 eV ε₁ often grazes zero, so the plasmon can be many eV wide, and another zero could have counted. Its energy hasn't been tested against measurement."], "values": {"unscreened_plasma_energy_of_free_electrons_eV": 4.16, "least_unscreened_plasma_energy_over_polarisations_eV": 3.26, "polarisation_of_plasmon_and_onset": "across c", "lowest_plasmon_eV": 12.99, "interband_onset_eV": null, "reflectance_percent": {"450 nm": 55, "550 nm": 60, "633 nm": 59, "650 nm": 59}, "permittivity_at_633_nm": {"ε1": -3.9, "ε2": 22}, "dip_in_reflectance": {"wavelength_nm": 440, "reflectance_percent": 55}, "interband_ε2": {"0.5 eV": 72, "0.75 eV": 40, "1 eV": 34, "1.25 eV": 31, "1.5 eV": 31, "2 eV": 21, "3 eV": 16, "5 eV": 5.1}, "plasmonic_quality_−ε1/ε2_at_633_nm": 0.18, "colour_CIELAB": {"L*": 81, "a*": -2, "b*": 3, "C*": 4}, "sunlight_absorbed_by_an_opaque_piece_percent": 37, "daylight_through_a_10_nm_film_percent": 20, "width_of_hyperbolic_range_eV": 0.0, "absorption_of_a_small_sphere_in_water_um2_per_um3": {"400 to 700 nm": 14, "700 to 1350 nm": 4.7}, "mean_interband_ε2_from_800_to_2500_nm": 38}, "structure": {"cell": {"a": 5.635, "c": 26.812}, "sites": [["Ca", "6c", 0, 0, 0.1428], ["La", "3a", 0, 0, 0], ["Ag", "6c", 0, 0, 0.3358], ["Al", "3b", 0, 0, 0.5], ["Al", "18h", 0.1635, 0.8365, 0.2508]], "relaxed_in": "r²SCAN", "starting_structure": "a calculated one from the Open Quantum Materials Database"}, "ground_state": {"method": "r²SCAN", "program": "dft", "energy_above_hull_meV_per_atom": 7, "magnetic_order": "none"}, "notes_on_the_results": {"notes": ["The free electrons' plasma energy is 4.16 eV (4.5 across c and 3.3 along c). The plasmon is given for light polarised across c, where the crystal conducts best. With the transitions between bands, the lowest plasmon lies at 12.99 eV, where that polarisation's ε₁ rises through zero and ε₂, with the free electrons' part, is 0.42.", "For light polarised across c, the ε₂ of the transitions between bands is already over 1 at 0.3 eV, the lowest energy that is looked at, so no onset is given. A clear window, in which it stays under 1 just above the plasmon, is looked for only where the plasmon lies under 5 eV.", "At 633 nm, depending on the polarisation, it reflects 60% across c and 56% along c, a contrast of 4 points.", "The absorption of a small sphere of it in water has no strong, clear peak between 0.5 and 5 eV, but rises to 96 μm² per μm³ by 5 eV. The sphere's plasmon needs ε₁ near −3.5 and a small ε₂.", "From 0.81 eV to 1.12 eV, ε₁ is negative for one polarisation and positive for another, and that is the widest of several such stretches. But to count as hyperbolic it has to be larger in size than ε₂ in both, and no such range is 0.05 eV wide. Within that stretch it comes nearest at 0.88 eV, where ε is −22 + 37i across c and 6.2 + 41i along c."]}, "run_times": {"this_property": ["r²SCAN single point with independent-particle optics (12 atoms, 256 k-points, 140 bands, k·p interpolation between the k-points): 67 s on 4 vCPUs (AMD EPYC)."]}}